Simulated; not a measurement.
{"formula": "Ag3PO4", "space_group": "P-43n", "property": "effective masses", "method": {"name": "r²SCAN without spin–orbit coupling or phonons, as the bare bands' conductivity masses, averaged over each edge's carriers at 300 K", "program": "The DFT code and BoltzTraP2 26.3.1"}, "notes": ["The distance to the next band is the least at one k-point, among the states within 0.1 eV of the edge.", "The remaining notes are on the crystal's structure and ground state.", "A real form can lie above another if it is made at high pressure or temperature. DFT can also misrank two forms, as r²SCAN puts rutile above anatase, and hcp Co above bcc.", "r²SCAN puts Cu's and Ag's filled d levels too high, so such a compound's gap is typically 0.8 to 1.5 eV too narrow, and can close."], "caution": "Some of these results are doubtful; see the notes after them.", "values": {"electron_mass_mₑ": 0.41, "electron_density_of_states_mass_mₑ": 0.4, "effective_density_of_conduction_states_at_300_K_per_cm3": 6.4e+18, "conduction_bottom_at": "Γ", "distance_to_the_next_conduction_band_eV": 3.47, "hole_mass_mₑ": 1.7, "hole_density_of_states_mass_mₑ": 3.4, "effective_density_of_valence_states_at_300_K_per_cm3": 1.6e+20, "valence_top_at": "M", "distance_to_the_next_valence_band_eV": 0.32}, "structure": {"cell": {"a": 6.019}, "sites": [["Ag", "6c", 0.25, 0.5, 0], ["P", "2a", 0, 0, 0], ["O", "8e", 0.1488, 0.1488, 0.1488]], "relaxed_in": "r²SCAN", "starting_structure": "a measured one from the Crystallography Open Database"}, "ground_state": {"method": "r²SCAN", "program": "dft", "energy_above_hull_meV_per_atom": 12, "magnetic_order": "none"}, "notes_on_the_results": {"notes": ["The gap of these bands, 0.59 eV, is well under HSE06's with spin–orbit coupling, 1.76, so their edges may be other states than the real ones, or have other shapes.", "The remaining notes are on the crystal's structure and ground state.", "The crystal lies 12 meV per atom above another structure of this formula, one built by analogy with a form of Ag₃VO₄, in space group C2/c."], "on_the_method": {"known_error": "These bands' gap is far from HSE06's, which our tests don't cover, and a light band's mass can then be off by a factor of two or more."}}, "run_times": {"this_property": ["r²SCAN single point with band energies, 3 runs (16 atoms, 5×5×5 k-mesh): from 17 s (bands at 11 k-points) to 32 s (bands at 19 k-points) on 4 vCPUs, summing to 70 s.", "r²SCAN single point with band energies, 4 runs (16 atoms, 5×5×5 k-mesh): from 27 s (bands at 102 k-points) to 73 s (bands at 320 k-points) on 16 vCPUs, summing to 3.1 min.", "BoltzTraP2, band interpolation and Boltzmann transport (16 atoms, 5 bands, 262 irreducible k-points): 6 s on 4 vCPUs (AMD EPYC).", "Together these used 55 vCPU-minutes."]}}